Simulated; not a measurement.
{"material": "amorphous Hf₀.₇Sm₀.₃O₁.₈₅ on GaN", "family": "amorphous insulators on GaN and silicon carbide", "design": {"channel": "GaN", "host": "Hf", "guest": "Sm", "share": 0.3, "nitrogen": 0}, "what": "one periodic stack of amorphous Hf₀.₇Sm₀.₃O₁.₈₅ and GaN(0001), with two interfaces", "formula": "Ga120Hf24Sm10H18N120O72", "method": "Quenched from the melt with the learned potential PET-MAD, and partly relaxed in r²SCAN (our DFT code) with the channel's inner planes held. The barriers use this stack's line-up, HSE06 edges for the channel, and dielectric-dependent PBE0 edges for the vibrating glass. The channel is two mirrored halves, whose backs are capped with hydrogen and face each other across a gap.", "check_against_measurements": {"summary": "Barriers for holes were compared with 18 photoemission values from three groups, mostly of simple oxides on GaN. A change of insulator within one group's values was 0.63 eV off, against 1.03 eV for predicting no change, but among the metal oxides alone it was hardly better than predicting no change. Barriers for electrons failed the same check (1.6 eV off, no better than no change), and oxynitrides, the interface's own dipole and the other properties are unchecked.", "properties": {"barrier for holes": {"bar": "missed, with an error in a change of 0.63 eV, where 0.5 was allowed and predicting no change gives 1.03", "least_change_taken_as_resolved": "0.65 eV"}}, "failed": {"barrier for electrons": "an error in a change of 1.63 eV, against a bar of 0.50 and 1.60 for predicting no change"}}, "known_limit": "Against 12 measured cases on GaN and SiC, ten of this method's conduction edges were within about 0.8 eV, as often high as low. MgO's was about 3 eV too low, and that of an oxide of Al and Ti 1.5 eV too high. So a change in the barrier for electrons between insulators was no better than predicting none. Where our DFT code holds a lanthanide's 4f shell in the core, it uses pslibrary's PAW files with an added f projector. That projector was set by agreement with VASP, so a repeat in VASP isn't wholly independent.", "caveats": ["The learned potential treated Sm as Y. DFT has Sm with its 4f shell in the core, so the edges leave out any 4f levels.", "By our own rule, a cell is partly crystallised if its cations' strongest Bragg peak is over half a perfect crystal's. Glassy ones have 0.15 to 0.4 of it, and some lie between.", "The hybrid's gaps of these glasses can miss those of real films by about 2 eV either way. Silica's is 9.9 eV against a measured 8.9 (Afanas'ev and Stesmans, 2000), and MgO's barriers on GaN are 2.3 eV for holes and 0.1 for electrons, against a measured 1.2 and 2.8 (Supardan and colleagues, 2019)."], "against_photoemission": "This very pair wasn't compared. In the check's HfO₂ on GaN, the barrier for holes is 0.31 eV above the median of 2 series of measurements (whose values span 1.3 eV). This design may miss by another amount.", "quench_ps": 13.8, "partly_crystallised": false, "strongest_bragg_peak_of_the_cations": 0.477, "barriers_ev": {"electrons": 2.018, "holes": 0.865}, "r2scan_gap_at_one_k_point_ev": 2.351, "largest_force_left_ev_angstrom": 0.043, "structure_from_learned_potential": {"lattice_angstrom": [[9.567, 5.524, 0.0], [-9.567, 5.524, 0.0], [0.0, 0.0, 44.693]], "sites_fractional": [["Ga", 0.9928, 0.5007, 0.6285], ["Ga", 0.1623, 0.8364, 0.6293], ["Ga", 0.9964, 0.0001, 0.6202], ["Ga", 0.1626, 0.3379, 0.6281], ["Ga", 0.3298, 0.6703, 0.6309], ["Ga", 0.3344, 0.1712, 0.6266], ["Ga", 0.4951, 0.5021, 0.6249], ["Ga", 0.6597, 0.831, 0.6287], ["Ga", 0.4948, 0.0017, 0.6292], ["Ga", 0.6629, 0.3362, 0.6265], ["Ga", 0.8252, 0.6649, 0.6269], ["Ga", 0.8262, 0.1688, 0.6294], ["N", 0.1628, 0.6686, 0.6151], ["N", 0.3289, 0.0013, 0.6137], ["N", 0.1634, 0.1699, 0.6137], ["N", 0.3272, 0.5043, 0.6132], ["N", 0.4953, 0.8341, 0.6145], ["N", 0.4974, 0.3363, 0.6118], ["N", 0.6627, 0.6698, 0.6123], ["N", 0.8279, 0.0005, 0.6148], ["N", 0.66, 0.1654, 0.6133], ["N", 0.8318, 0.5034, 0.6125], ["N", 0.9946, 0.8325, 0.6128], ["N", 0.9947, 0.3338, 0.6141], ["Ga", 0.1666, 0.6667, 0.5708], ["Ga", 0.3332, 0.9997, 0.5701], ["Ga", 0.1682, 0.169, 0.569], ["Ga", 0.3324, 0.5015, 0.5698], ["Ga", 0.4985, 0.8329, 0.5705], ["Ga", 0.5004, 0.3338, 0.5689], ["Ga", 0.6665, 0.6674, 0.5692], ["Ga", 0.8303, 0.0001, 0.5694], ["Ga", 0.6653, 0.166, 0.57], ["Ga", 0.8336, 0.5003, 0.5694], ["Ga", 0.9998, 0.8314, 0.5689], ["Ga", 0.9991, 0.3335, 0.5703], ["N", 0.0, 0.5, 0.5554], ["N", 0.1667, 0.8333, 0.5554], ["N", 0.0, 0.0, 0.5554], ["N", 0.1667, 0.3333, 0.5554], ["N", 0.3333, 0.6667, 0.5554], ["N", 0.3333, 0.1667, 0.5554], ["N", 0.5, 0.5, 0.5554], ["N", 0.6667, 0.8333, 0.5554], ["N", 0.5, 0.0, 0.5554], ["N", 0.6667, 0.3333, 0.5554], ["N", 0.8333, 0.6667, 0.5554], ["N", 0.8333, 0.1667, 0.5554], ["Ga", 0.0, 0.5, 0.5116], ["Ga", 0.1667, 0.8333, 0.5116], ["Ga", 0.0, 0.0, 0.5116], ["Ga", 0.1667, 0.3333, 0.5116], ["Ga", 0.3333, 0.6667, 0.5116], ["Ga", 0.3333, 0.1667, 0.5116], ["Ga", 0.5, 0.5, 0.5116], ["Ga", 0.6667, 0.8333, 0.5116], ["Ga", 0.5, 0.0, 0.5116], ["Ga", 0.6667, 0.3333, 0.5116], ["Ga", 0.8333, 0.6667, 0.5116], ["Ga", 0.8333, 0.1667, 0.5116], ["N", 0.1667, 0.6667, 0.4972], ["N", 0.3333, 1.0, 0.4972], ["N", 0.1667, 0.1667, 0.4972], ["N", 0.3333, 0.5, 0.4972], ["N", 0.5, 0.8333, 0.4972], ["N", 0.5, 0.3333, 0.4972], ["N", 0.6667, 0.6667, 0.4972], ["N", 0.8333, 1.0, 0.4972], ["N", 0.6667, 0.1667, 0.4972], ["N", 0.8333, 0.5, 0.4972], ["N", 0.0, 0.8333, 0.4972], ["N", 1.0, 0.3333, 0.4972], ["Ga", 0.1667, 0.6667, 0.4534], ["Ga", 0.3333, 1.0, 0.4534], ["Ga", 0.1667, 0.1667, 0.4534], ["Ga", 0.3333, 0.5, 0.4534], ["Ga", 0.5, 0.8333, 0.4534], ["Ga", 0.5, 0.3333, 0.4534], ["Ga", 0.6667, 0.6667, 0.4534], ["Ga", 0.8333, 1.0, 0.4534], ["Ga", 0.6667, 0.1667, 0.4534], ["Ga", 0.8333, 0.5, 0.4534], ["Ga", 0.0, 0.8333, 0.4534], ["Ga", 1.0, 0.3333, 0.4534], ["N", 0.0, 0.5, 0.4391], ["N", 0.1667, 0.8333, 0.4391], ["N", 0.0, 0.0, 0.4391], ["N", 0.1667, 0.3333, 0.4391], ["N", 0.3333, 0.6667, 0.4391], ["N", 0.3333, 0.1667, 0.4391], ["N", 0.5, 0.5, 0.4391], ["N", 0.6667, 0.8333, 0.4391], ["N", 0.5, 0.0, 0.4391], ["N", 0.6667, 0.3333, 0.4391], ["N", 0.8333, 0.6667, 0.4391], ["N", 0.8333, 0.1667, 0.4391], ["Ga", 0.0, 0.5, 0.3953], ["Ga", 0.1667, 0.8333, 0.3953], ["Ga", 0.0, 0.0, 0.3953], ["Ga", 0.1667, 0.3333, 0.3953], ["Ga", 0.3333, 0.6667, 0.3953], ["Ga", 0.3333, 0.1667, 0.3953], ["Ga", 0.5, 0.5, 0.3953], ["Ga", 0.6667, 0.8333, 0.3953], ["Ga", 0.5, 0.0, 0.3953], ["Ga", 0.6667, 0.3333, 0.3953], ["Ga", 0.8333, 0.6667, 0.3953], ["Ga", 0.8333, 0.1667, 0.3953], ["N", 0.1667, 0.6667, 0.381], ["N", 0.3333, 1.0, 0.381], ["N", 0.1667, 0.1667, 0.381], ["N", 0.3333, 0.5, 0.381], ["N", 0.5, 0.8333, 0.381], ["N", 0.5, 0.3333, 0.381], ["N", 0.6667, 0.6667, 0.381], ["N", 0.8333, 1.0, 0.381], ["N", 0.6667, 0.1667, 0.381], ["N", 0.8333, 0.5, 0.381], ["N", 0.0, 0.8333, 0.381], ["N", 1.0, 0.3333, 0.381], ["H", 0.3333, 1.0, 0.3582], ["H", 0.1667, 0.1667, 0.3582], ["H", 0.3333, 0.5, 0.3582], ["H", 0.5, 0.8333, 0.3582], ["H", 0.6667, 0.6667, 0.3582], ["H", 0.6667, 0.1667, 0.3582], ["H", 0.8333, 0.5, 0.3582], ["H", 0.0, 0.8333, 0.3582], ["H", 1.0, 0.3333, 0.3582], ["Ga", 0.0045, 0.504, 0.0001], ["Ga", 0.1686, 0.8318, 0.0], ["Ga", 0.9984, 0.9946, 0.9999], ["Ga", 0.1661, 0.331, 0.0074], ["Ga", 0.3333, 0.6677, 0.9994], ["Ga", 0.3328, 0.16, 0.9976], ["Ga", 0.4991, 0.4909, 0.9984], ["Ga", 0.6689, 0.8301, 0.9994], ["Ga", 0.506, 0.9997, 0.9993], ["Ga", 0.6663, 0.3305, 0.0007], ["Ga", 0.8325, 0.6628, 0.9987], ["Ga", 0.8333, 0.1622, 0.0021], ["N", 0.1691, 0.667, 0.0151], ["N", 0.3367, 0.9981, 0.0137], ["N", 0.1669, 0.1632, 0.0138], ["N", 0.3344, 0.4991, 0.0132], ["N", 0.5023, 0.8298, 0.0143], ["N", 0.4959, 0.3257, 0.0142], ["N", 0.663, 0.6611, 0.0139], ["N", 0.8338, 0.9953, 0.0148], ["N", 0.6694, 0.1656, 0.0154], ["N", 0.835, 0.498, 0.0142], ["N", 0.0, 0.8303, 0.0141], ["N", 0.0006, 0.334, 0.0151], ["Ga", 0.1672, 0.6671, 0.0582], ["Ga", 0.3343, 0.9998, 0.0574], ["Ga", 0.1671, 0.1643, 0.0585], ["Ga", 0.336, 0.5023, 0.0583], ["Ga", 0.5009, 0.8334, 0.0577], ["Ga", 0.4993, 0.3322, 0.0577], ["Ga", 0.6665, 0.6662, 0.0574], ["Ga", 0.833, 0.9985, 0.0583], ["Ga", 0.6662, 0.1663, 0.0584], ["Ga", 0.8334, 0.5001, 0.0578], ["Ga", 0.9997, 0.8321, 0.0577], ["Ga", 0.9987, 0.3339, 0.0591], ["N", 0.0, 0.5, 0.0724], ["N", 0.1667, 0.8333, 0.0724], ["N", 0.0, 0.0, 0.0724], ["N", 0.1667, 0.3333, 0.0724], ["N", 0.3333, 0.6667, 0.0724], ["N", 0.3333, 0.1667, 0.0724], ["N", 0.5, 0.5, 0.0724], ["N", 0.6667, 0.8333, 0.0724], ["N", 0.5, 0.0, 0.0724], ["N", 0.6667, 0.3333, 0.0724], ["N", 0.8333, 0.6667, 0.0724], ["N", 0.8333, 0.1667, 0.0724], ["Ga", 0.0, 0.5, 0.1162], ["Ga", 0.1667, 0.8333, 0.1162], ["Ga", 0.0, 0.0, 0.1162], ["Ga", 0.1667, 0.3333, 0.1162], ["Ga", 0.3333, 0.6667, 0.1162], ["Ga", 0.3333, 0.1667, 0.1162], ["Ga", 0.5, 0.5, 0.1162], ["Ga", 0.6667, 0.8333, 0.1162], ["Ga", 0.5, 0.0, 0.1162], ["Ga", 0.6667, 0.3333, 0.1162], ["Ga", 0.8333, 0.6667, 0.1162], ["Ga", 0.8333, 0.1667, 0.1162], ["N", 0.1667, 0.6667, 0.1305], ["N", 0.3333, 1.0, 0.1305], ["N", 0.1667, 0.1667, 0.1305], ["N", 0.3333, 0.5, 0.1305], ["N", 0.5, 0.8333, 0.1305], ["N", 0.5, 0.3333, 0.1305], ["N", 0.6667, 0.6667, 0.1305], ["N", 0.8333, 1.0, 0.1305], ["N", 0.6667, 0.1667, 0.1305], ["N", 0.8333, 0.5, 0.1305], ["N", 0.0, 0.8333, 0.1305], ["N", 1.0, 0.3333, 0.1305], ["Ga", 0.1667, 0.6667, 0.1743], ["Ga", 0.3333, 1.0, 0.1743], ["Ga", 0.1667, 0.1667, 0.1743], ["Ga", 0.3333, 0.5, 0.1743], ["Ga", 0.5, 0.8333, 0.1743], ["Ga", 0.5, 0.3333, 0.1743], ["Ga", 0.6667, 0.6667, 0.1743], ["Ga", 0.8333, 1.0, 0.1743], ["Ga", 0.6667, 0.1667, 0.1743], ["Ga", 0.8333, 0.5, 0.1743], ["Ga", 0.0, 0.8333, 0.1743], ["Ga", 1.0, 0.3333, 0.1743], ["N", 0.0, 0.5, 0.1887], ["N", 0.1667, 0.8333, 0.1887], ["N", 0.0, 0.0, 0.1887], ["N", 0.1667, 0.3333, 0.1887], ["N", 0.3333, 0.6667, 0.1887], ["N", 0.3333, 0.1667, 0.1887], ["N", 0.5, 0.5, 0.1887], ["N", 0.6667, 0.8333, 0.1887], ["N", 0.5, 0.0, 0.1887], ["N", 0.6667, 0.3333, 0.1887], ["N", 0.8333, 0.6667, 0.1887], ["N", 0.8333, 0.1667, 0.1887], ["Ga", 0.0, 0.5, 0.2324], ["Ga", 0.1667, 0.8333, 0.2324], ["Ga", 0.0, 0.0, 0.2324], ["Ga", 0.1667, 0.3333, 0.2324], ["Ga", 0.3333, 0.6667, 0.2324], ["Ga", 0.3333, 0.1667, 0.2324], ["Ga", 0.5, 0.5, 0.2324], ["Ga", 0.6667, 0.8333, 0.2324], ["Ga", 0.5, 0.0, 0.2324], ["Ga", 0.6667, 0.3333, 0.2324], ["Ga", 0.8333, 0.6667, 0.2324], ["Ga", 0.8333, 0.1667, 0.2324], ["N", 0.1667, 0.6667, 0.2468], ["N", 0.3333, 1.0, 0.2468], ["N", 0.1667, 0.1667, 0.2468], ["N", 0.3333, 0.5, 0.2468], ["N", 0.5, 0.8333, 0.2468], ["N", 0.5, 0.3333, 0.2468], ["N", 0.6667, 0.6667, 0.2468], ["N", 0.8333, 1.0, 0.2468], ["N", 0.6667, 0.1667, 0.2468], ["N", 0.8333, 0.5, 0.2468], ["N", 0.0, 0.8333, 0.2468], ["N", 1.0, 0.3333, 0.2468], ["H", 0.3333, 1.0, 0.2696], ["H", 0.1667, 0.1667, 0.2696], ["H", 0.3333, 0.5, 0.2696], ["H", 0.5, 0.8333, 0.2696], ["H", 0.6667, 0.6667, 0.2696], ["H", 0.6667, 0.1667, 0.2696], ["H", 0.8333, 0.5, 0.2696], ["H", 0.0, 0.8333, 0.2696], ["H", 1.0, 0.3333, 0.2696], ["O", 0.5283, 0.4492, 0.7185], ["Hf", 0.5167, 0.8643, 0.6985], ["O", 0.5809, 0.4866, 0.779], ["O", 0.2056, 0.4497, 0.8478], ["O", 0.5281, 0.7027, 0.7225], ["O", 0.5436, 0.0438, 0.8516], ["O", 0.6213, 0.7446, 0.8477], ["Hf", 0.9422, 0.4502, 0.7586], ["O", 0.472, 0.9798, 0.6703], ["O", 0.5005, 0.6658, 0.9085], ["O", 0.8077, 0.6695, 0.6676], ["O", 0.2727, 0.4572, 0.7221], ["O", 0.3988, 0.9113, 0.7297], ["O", 0.8057, 0.7508, 0.723], ["Hf", 0.341, 0.3438, 0.6931], ["O", 0.8807, 0.2977, 0.8461], ["O", 0.351, 0.8359, 0.9131], ["Sm", 0.8696, 0.6323, 0.8832], ["Hf", 0.8683, 0.0384, 0.9311], ["O", 0.9443, 0.8596, 0.8506], ["O", 0.4931, 0.4652, 0.9576], ["O", 0.6612, 0.3141, 0.9603], ["Hf", 0.1552, 0.6688, 0.9287], ["O", 0.6812, 0.8348, 0.9566], ["O", 0.4184, 0.9394, 0.7889], ["Hf", 0.2704, 0.3467, 0.82], ["O", 0.038, 0.6335, 0.8465], ["O", 0.898, 0.2065, 0.9048], ["O", 0.7026, 0.0493, 0.788], ["O", 0.807, 0.6529, 0.9589], ["O", 0.5402, 0.9939, 0.9598], ["O", 0.2309, 0.1831, 0.7206], ["O", 0.4517, 0.4984, 0.8376], ["O", 0.304, 0.6603, 0.7676], ["Sm", 0.3368, 0.9174, 0.872], ["Hf", 0.5818, 0.0743, 0.7564], ["O", 0.0119, 0.3445, 0.7839], ["O", 0.6648, 0.984, 0.7287], ["Sm", 0.7715, 0.8708, 0.7577], ["O", 0.0231, 0.6353, 0.7816], ["Hf", 0.6484, 0.6248, 0.9336], ["O", 0.9756, 0.3428, 0.7225], ["O", 0.3405, 0.1916, 0.6673], ["O", 0.8141, 0.4798, 0.7263], ["Hf", 0.6503, 0.6169, 0.8137], ["Hf", 0.1538, 0.5096, 0.6951], ["O", 0.7829, 0.0248, 0.8427], ["Sm", 0.1021, 0.2513, 0.7463], ["Hf", 0.732, 0.1464, 0.8741], ["O", 0.575, 0.7303, 0.7859], ["Hf", 0.902, 0.1674, 0.8077], ["O", 0.9472, 0.075, 0.7723], ["O", 0.8117, 0.1732, 0.6696], ["O", 0.0895, 0.7924, 0.9049], ["O", 0.3187, 0.6741, 0.6738], ["Hf", 0.9945, 0.7532, 0.8153], ["O", 0.9543, 0.5037, 0.9016], ["O", 0.9861, 0.4937, 0.6709], ["Hf", 0.4155, 0.5797, 0.7579], ["O", 0.31, 0.1333, 0.9564], ["Sm", 0.1359, 0.0616, 0.8605], ["O", 0.4587, 0.1782, 0.7674], ["O", 0.2111, 0.5703, 0.8956], ["Sm", 0.5544, 0.8864, 0.8199], ["O", 0.0256, 0.5141, 0.9591], ["O", 0.6554, 0.2275, 0.9025], ["O", 0.1406, 0.8511, 0.6692], ["O", 0.6101, 0.2055, 0.7202], ["O", 0.7434, 0.3094, 0.7709], ["O", 0.6829, 0.3538, 0.6663], ["Hf", 0.5039, 0.8329, 0.9351], ["O", 0.6503, 0.4856, 0.906], ["O", 0.2016, 0.9239, 0.8373], ["O", 0.6932, 0.9572, 0.9015], ["O", 0.3778, 0.756, 0.8499], ["O", 0.7945, 0.767, 0.9039], ["Sm", 0.8408, 0.333, 0.9352], ["O", 0.3216, 0.199, 0.8277], ["Hf", 0.3258, 0.0523, 0.8008], ["Sm", 0.97, 0.701, 0.7025], ["O", 0.1808, 0.3592, 0.6696], ["O", 0.7908, 0.5925, 0.8359], ["O", 0.8366, 0.7683, 0.7935], ["O", 0.1607, 0.8288, 0.9588], ["O", 0.3317, 0.6857, 0.9583], ["Hf", 0.0471, 0.4767, 0.864], ["O", 0.1065, 0.6149, 0.7269], ["O", 0.0099, 0.0307, 0.9019], ["O", 0.4893, 0.5063, 0.6656], ["O", 0.0725, 0.1807, 0.8293], ["O", 0.003, 0.9991, 0.9582], ["Hf", 0.6133, 0.3696, 0.7491], ["O", 0.1366, 0.8637, 0.7278], ["O", 0.1531, 0.9057, 0.7834], ["O", 0.866, 0.1707, 0.9617], ["Hf", 0.7865, 0.3069, 0.6936], ["Sm", 0.2981, 0.0144, 0.6991], ["Hf", 0.6458, 0.6477, 0.6939], ["O", 0.2903, 0.0804, 0.8972], ["Hf", 0.1464, 0.9733, 0.9314], ["O", 0.6373, 0.8115, 0.6704], ["Sm", 0.5058, 0.2749, 0.9267], ["Hf", 0.7884, 0.8767, 0.8698], ["O", 0.2855, 0.3824, 0.7771], ["Hf", 0.3919, 0.6075, 0.8693], ["Hf", 0.2157, 0.7824, 0.7573]]}, "structure_after_r2scan": {"lattice_angstrom": [[9.567, 5.524, 0.0], [-9.567, 5.524, 0.0], [0.0, 0.0, 44.693]], "sites_fractional": [["Ga", 0.9951, 0.5022, 0.6284], ["Ga", 0.1653, 0.8385, 0.6289], ["Ga", 0.9982, 0.0004, 0.6206], ["Ga", 0.1643, 0.3381, 0.628], ["Ga", 0.3313, 0.6706, 0.6305], ["Ga", 0.3366, 0.1726, 0.6261], ["Ga", 0.4975, 0.5031, 0.6248], ["Ga", 0.6618, 0.8317, 0.6284], ["Ga", 0.4978, 0.0021, 0.6287], ["Ga", 0.6654, 0.3369, 0.6265], ["Ga", 0.8267, 0.6657, 0.6262], ["Ga", 0.8285, 0.1698, 0.629], ["N", 0.1648, 0.6699, 0.6148], ["N", 0.3322, 0.0031, 0.6134], ["N", 0.1648, 0.1704, 0.6135], ["N", 0.329, 0.5043, 0.6132], ["N", 0.497, 0.8341, 0.6142], ["N", 0.5005, 0.3381, 0.6117], ["N", 0.664, 0.6705, 0.6119], ["N", 0.8298, 0.0012, 0.6145], ["N", 0.6625, 0.1667, 0.613], ["N", 0.8337, 0.5039, 0.6123], ["N", 0.9964, 0.8332, 0.6125], ["N", 0.9971, 0.3352, 0.614], ["Ga", 0.1668, 0.6668, 0.5708], ["Ga", 0.3337, 1.0, 0.57], ["Ga", 0.1682, 0.169, 0.569], ["Ga", 0.3326, 0.5015, 0.5699], ["Ga", 0.4987, 0.8329, 0.5705], ["Ga", 0.501, 0.3342, 0.5689], ["Ga", 0.6665, 0.6675, 0.5691], ["Ga", 0.8307, 0.0001, 0.5695], ["Ga", 0.6655, 0.1662, 0.5699], ["Ga", 0.8338, 0.5002, 0.5694], ["Ga", 1.0, 0.8315, 0.5689], ["Ga", 0.9995, 0.3339, 0.5703], ["N", 0.0, 0.5, 0.5554], ["N", 0.1667, 0.8333, 0.5554], ["N", 0.0, 0.0, 0.5554], ["N", 0.1667, 0.3333, 0.5554], ["N", 0.3333, 0.6667, 0.5554], ["N", 0.3333, 0.1667, 0.5554], ["N", 0.5, 0.5, 0.5554], ["N", 0.6667, 0.8333, 0.5554], ["N", 0.5, 0.0, 0.5554], ["N", 0.6667, 0.3333, 0.5554], ["N", 0.8333, 0.6667, 0.5554], ["N", 0.8333, 0.1667, 0.5554], ["Ga", 0.0, 0.5, 0.5116], ["Ga", 0.1667, 0.8333, 0.5116], ["Ga", 0.0, 0.0, 0.5116], ["Ga", 0.1667, 0.3333, 0.5116], ["Ga", 0.3333, 0.6667, 0.5116], ["Ga", 0.3333, 0.1667, 0.5116], ["Ga", 0.5, 0.5, 0.5116], ["Ga", 0.6667, 0.8333, 0.5116], ["Ga", 0.5, 0.0, 0.5116], ["Ga", 0.6667, 0.3333, 0.5116], ["Ga", 0.8333, 0.6667, 0.5116], ["Ga", 0.8333, 0.1667, 0.5116], ["N", 0.1667, 0.6667, 0.4972], ["N", 0.3333, 1.0, 0.4972], ["N", 0.1667, 0.1667, 0.4972], ["N", 0.3333, 0.5, 0.4972], ["N", 0.5, 0.8333, 0.4972], ["N", 0.5, 0.3333, 0.4972], ["N", 0.6667, 0.6667, 0.4972], ["N", 0.8333, 1.0, 0.4972], ["N", 0.6667, 0.1667, 0.4972], ["N", 0.8333, 0.5, 0.4972], ["N", 0.0, 0.8333, 0.4972], ["N", 1.0, 0.3333, 0.4972], ["Ga", 0.1667, 0.6667, 0.4534], ["Ga", 0.3333, 1.0, 0.4534], ["Ga", 0.1667, 0.1667, 0.4534], ["Ga", 0.3333, 0.5, 0.4534], ["Ga", 0.5, 0.8333, 0.4534], ["Ga", 0.5, 0.3333, 0.4534], ["Ga", 0.6667, 0.6667, 0.4534], ["Ga", 0.8333, 1.0, 0.4534], ["Ga", 0.6667, 0.1667, 0.4534], ["Ga", 0.8333, 0.5, 0.4534], ["Ga", 0.0, 0.8333, 0.4534], ["Ga", 1.0, 0.3333, 0.4534], ["N", 0.0, 0.5, 0.4391], ["N", 0.1667, 0.8333, 0.4391], ["N", 0.0, 0.0, 0.4391], ["N", 0.1667, 0.3333, 0.4391], ["N", 0.3333, 0.6667, 0.4391], ["N", 0.3333, 0.1667, 0.4391], ["N", 0.5, 0.5, 0.4391], ["N", 0.6667, 0.8333, 0.4391], ["N", 0.5, 0.0, 0.4391], ["N", 0.6667, 0.3333, 0.4391], ["N", 0.8333, 0.6667, 0.4391], ["N", 0.8333, 0.1667, 0.4391], ["Ga", 0.0, 0.5, 0.3953], ["Ga", 0.1667, 0.8333, 0.3953], ["Ga", 0.0, 0.0, 0.3953], ["Ga", 0.1667, 0.3333, 0.3953], ["Ga", 0.3333, 0.6667, 0.3953], ["Ga", 0.3333, 0.1667, 0.3953], ["Ga", 0.5, 0.5, 0.3953], ["Ga", 0.6667, 0.8333, 0.3953], ["Ga", 0.5, 0.0, 0.3953], ["Ga", 0.6667, 0.3333, 0.3953], ["Ga", 0.8333, 0.6667, 0.3953], ["Ga", 0.8333, 0.1667, 0.3953], ["N", 0.1667, 0.6667, 0.381], ["N", 0.3333, 1.0, 0.381], ["N", 0.1667, 0.1667, 0.381], ["N", 0.3333, 0.5, 0.381], ["N", 0.5, 0.8333, 0.381], ["N", 0.5, 0.3333, 0.381], ["N", 0.6667, 0.6667, 0.381], ["N", 0.8333, 1.0, 0.381], ["N", 0.6667, 0.1667, 0.381], ["N", 0.8333, 0.5, 0.381], ["N", 0.0, 0.8333, 0.381], ["N", 1.0, 0.3333, 0.381], ["H", 0.3333, 1.0, 0.3582], ["H", 0.1667, 0.1667, 0.3582], ["H", 0.3333, 0.5, 0.3582], ["H", 0.5, 0.8333, 0.3582], ["H", 0.6667, 0.6667, 0.3582], ["H", 0.6667, 0.1667, 0.3582], ["H", 0.8333, 0.5, 0.3582], ["H", 0.0, 0.8333, 0.3582], ["H", 1.0, 0.3333, 0.3582], ["Ga", 0.0078, 0.5054, 0.0007], ["Ga", 0.1708, 0.8323, 0.0004], ["Ga", 0.0001, 0.9938, 0.0007], ["Ga", 0.1674, 0.3313, 0.0071], ["Ga", 0.3354, 0.6684, 0.9995], ["Ga", 0.3352, 0.1616, 0.9986], ["Ga", 0.5013, 0.4925, 0.9988], ["Ga", 0.6698, 0.8302, 0.0003], ["Ga", 0.5076, 0.0007, 0.9993], ["Ga", 0.6685, 0.3309, 0.0007], ["Ga", 0.8357, 0.6636, 0.9989], ["Ga", 0.8353, 0.1599, 0.0019], ["N", 0.1721, 0.6682, 0.0155], ["N", 0.3389, 0.9991, 0.014], ["N", 0.1684, 0.164, 0.0142], ["N", 0.3359, 0.4994, 0.0134], ["N", 0.5037, 0.8309, 0.0145], ["N", 0.4989, 0.3275, 0.0144], ["N", 0.6659, 0.6616, 0.0141], ["N", 0.8354, 0.9944, 0.0154], ["N", 0.6722, 0.1658, 0.0152], ["N", 0.8373, 0.4985, 0.0144], ["N", 0.0024, 0.8298, 0.0147], ["N", 0.0015, 0.3333, 0.015], ["Ga", 0.1676, 0.6675, 0.0584], ["Ga", 0.3345, 0.9998, 0.0575], ["Ga", 0.1672, 0.1646, 0.0586], ["Ga", 0.336, 0.5023, 0.0582], ["Ga", 0.5008, 0.8336, 0.0577], ["Ga", 0.4997, 0.3324, 0.0577], ["Ga", 0.6669, 0.6662, 0.0575], ["Ga", 0.8331, 0.9986, 0.0585], ["Ga", 0.6666, 0.1663, 0.0582], ["Ga", 0.8336, 0.5002, 0.0577], ["Ga", 0.9999, 0.8319, 0.0579], ["Ga", 0.9986, 0.3337, 0.0589], ["N", 0.0, 0.5, 0.0724], ["N", 0.1667, 0.8333, 0.0724], ["N", 0.0, 0.0, 0.0724], ["N", 0.1667, 0.3333, 0.0724], ["N", 0.3333, 0.6667, 0.0724], ["N", 0.3333, 0.1667, 0.0724], ["N", 0.5, 0.5, 0.0724], ["N", 0.6667, 0.8333, 0.0724], ["N", 0.5, 0.0, 0.0724], ["N", 0.6667, 0.3333, 0.0724], ["N", 0.8333, 0.6667, 0.0724], ["N", 0.8333, 0.1667, 0.0724], ["Ga", 0.0, 0.5, 0.1162], ["Ga", 0.1667, 0.8333, 0.1162], ["Ga", 0.0, 0.0, 0.1162], ["Ga", 0.1667, 0.3333, 0.1162], ["Ga", 0.3333, 0.6667, 0.1162], ["Ga", 0.3333, 0.1667, 0.1162], ["Ga", 0.5, 0.5, 0.1162], ["Ga", 0.6667, 0.8333, 0.1162], ["Ga", 0.5, 0.0, 0.1162], ["Ga", 0.6667, 0.3333, 0.1162], ["Ga", 0.8333, 0.6667, 0.1162], ["Ga", 0.8333, 0.1667, 0.1162], ["N", 0.1667, 0.6667, 0.1305], ["N", 0.3333, 1.0, 0.1305], ["N", 0.1667, 0.1667, 0.1305], ["N", 0.3333, 0.5, 0.1305], ["N", 0.5, 0.8333, 0.1305], ["N", 0.5, 0.3333, 0.1305], ["N", 0.6667, 0.6667, 0.1305], ["N", 0.8333, 1.0, 0.1305], ["N", 0.6667, 0.1667, 0.1305], ["N", 0.8333, 0.5, 0.1305], ["N", 0.0, 0.8333, 0.1305], ["N", 1.0, 0.3333, 0.1305], ["Ga", 0.1667, 0.6667, 0.1743], ["Ga", 0.3333, 1.0, 0.1743], ["Ga", 0.1667, 0.1667, 0.1743], ["Ga", 0.3333, 0.5, 0.1743], ["Ga", 0.5, 0.8333, 0.1743], ["Ga", 0.5, 0.3333, 0.1743], ["Ga", 0.6667, 0.6667, 0.1743], ["Ga", 0.8333, 1.0, 0.1743], ["Ga", 0.6667, 0.1667, 0.1743], ["Ga", 0.8333, 0.5, 0.1743], ["Ga", 0.0, 0.8333, 0.1743], ["Ga", 1.0, 0.3333, 0.1743], ["N", 0.0, 0.5, 0.1887], ["N", 0.1667, 0.8333, 0.1887], ["N", 0.0, 0.0, 0.1887], ["N", 0.1667, 0.3333, 0.1887], ["N", 0.3333, 0.6667, 0.1887], ["N", 0.3333, 0.1667, 0.1887], ["N", 0.5, 0.5, 0.1887], ["N", 0.6667, 0.8333, 0.1887], ["N", 0.5, 0.0, 0.1887], ["N", 0.6667, 0.3333, 0.1887], ["N", 0.8333, 0.6667, 0.1887], ["N", 0.8333, 0.1667, 0.1887], ["Ga", 0.0, 0.5, 0.2324], ["Ga", 0.1667, 0.8333, 0.2324], ["Ga", 0.0, 0.0, 0.2324], ["Ga", 0.1667, 0.3333, 0.2324], ["Ga", 0.3333, 0.6667, 0.2324], ["Ga", 0.3333, 0.1667, 0.2324], ["Ga", 0.5, 0.5, 0.2324], ["Ga", 0.6667, 0.8333, 0.2324], ["Ga", 0.5, 0.0, 0.2324], ["Ga", 0.6667, 0.3333, 0.2324], ["Ga", 0.8333, 0.6667, 0.2324], ["Ga", 0.8333, 0.1667, 0.2324], ["N", 0.1667, 0.6667, 0.2468], ["N", 0.3333, 1.0, 0.2468], ["N", 0.1667, 0.1667, 0.2468], ["N", 0.3333, 0.5, 0.2468], ["N", 0.5, 0.8333, 0.2468], ["N", 0.5, 0.3333, 0.2468], ["N", 0.6667, 0.6667, 0.2468], ["N", 0.8333, 1.0, 0.2468], ["N", 0.6667, 0.1667, 0.2468], ["N", 0.8333, 0.5, 0.2468], ["N", 0.0, 0.8333, 0.2468], ["N", 1.0, 0.3333, 0.2468], ["H", 0.3333, 1.0, 0.2696], ["H", 0.1667, 0.1667, 0.2696], ["H", 0.3333, 0.5, 0.2696], ["H", 0.5, 0.8333, 0.2696], ["H", 0.6667, 0.6667, 0.2696], ["H", 0.6667, 0.1667, 0.2696], ["H", 0.8333, 0.5, 0.2696], ["H", 0.0, 0.8333, 0.2696], ["H", 1.0, 0.3333, 0.2696], ["O", 0.5329, 0.4575, 0.7192], ["Hf", 0.5293, 0.873, 0.6987], ["O", 0.5958, 0.4735, 0.7813], ["O", 0.2129, 0.4558, 0.8469], ["O", 0.539, 0.7131, 0.7228], ["O", 0.5517, 0.0461, 0.8504], ["O", 0.621, 0.735, 0.8478], ["Hf", 0.9445, 0.4494, 0.7581], ["O", 0.4818, 0.9831, 0.6696], ["O", 0.5103, 0.6707, 0.9087], ["O", 0.8081, 0.6713, 0.6665], ["O", 0.2799, 0.4644, 0.7212], ["O", 0.4081, 0.9062, 0.7298], ["O", 0.8126, 0.7512, 0.7223], ["Hf", 0.3476, 0.3509, 0.6925], ["O", 0.8884, 0.2997, 0.8459], ["O", 0.3554, 0.8332, 0.9135], ["Sm", 0.8824, 0.6461, 0.8852], ["Hf", 0.8762, 0.0279, 0.9307], ["O", 0.9392, 0.8568, 0.853], ["O", 0.5002, 0.4745, 0.958], ["O", 0.6644, 0.3149, 0.9604], ["Hf", 0.1639, 0.6702, 0.9294], ["O", 0.6804, 0.8319, 0.958], ["O", 0.4226, 0.943, 0.7882], ["Hf", 0.2784, 0.3514, 0.8198], ["O", 0.0519, 0.6382, 0.847], ["O", 0.902, 0.1976, 0.9038], ["O", 0.7105, 0.0463, 0.7866], ["O", 0.8154, 0.6527, 0.959], ["O", 0.5424, 0.997, 0.9599], ["O", 0.2469, 0.1908, 0.7203], ["O", 0.4572, 0.4899, 0.8396], ["O", 0.3139, 0.665, 0.769], ["Sm", 0.3392, 0.9188, 0.8718], ["Hf", 0.5897, 0.0786, 0.7563], ["O", 0.0132, 0.3448, 0.7833], ["O", 0.6793, 0.9999, 0.727], ["Sm", 0.7778, 0.871, 0.7585], ["O", 0.0267, 0.6338, 0.7817], ["Hf", 0.6564, 0.6355, 0.9352], ["O", 0.9773, 0.3436, 0.7216], ["O", 0.3474, 0.202, 0.6662], ["O", 0.8147, 0.4748, 0.726], ["Hf", 0.6568, 0.6075, 0.8148], ["Hf", 0.157, 0.511, 0.6946], ["O", 0.7881, 0.0225, 0.8427], ["Sm", 0.1049, 0.2495, 0.7459], ["Hf", 0.7367, 0.1483, 0.8738], ["O", 0.5783, 0.7155, 0.7861], ["Hf", 0.9069, 0.1702, 0.8084], ["O", 0.9583, 0.0751, 0.7748], ["O", 0.8158, 0.1739, 0.6691], ["O", 0.1048, 0.8028, 0.9051], ["O", 0.3191, 0.6725, 0.6729], ["Hf", 0.001, 0.7513, 0.8159], ["O", 0.9698, 0.5118, 0.9026], ["O", 0.99, 0.4977, 0.6706], ["Hf", 0.4197, 0.5824, 0.7572], ["O", 0.315, 0.1393, 0.9576], ["Sm", 0.1376, 0.0666, 0.8611], ["O", 0.4576, 0.1747, 0.7655], ["O", 0.2189, 0.5649, 0.8966], ["Sm", 0.5534, 0.8784, 0.8186], ["O", 0.0371, 0.517, 0.9601], ["O", 0.6676, 0.2386, 0.901], ["O", 0.149, 0.8611, 0.6684], ["O", 0.6035, 0.2015, 0.7185], ["O", 0.7426, 0.2984, 0.769], ["O", 0.6875, 0.3545, 0.6661], ["Hf", 0.5113, 0.838, 0.9351], ["O", 0.6595, 0.5049, 0.9055], ["O", 0.1976, 0.9231, 0.8361], ["O", 0.6885, 0.9586, 0.9013], ["O", 0.382, 0.7513, 0.851], ["O", 0.811, 0.802, 0.9087], ["Sm", 0.8498, 0.33, 0.936], ["O", 0.3253, 0.2001, 0.826], ["Hf", 0.3276, 0.0531, 0.7996], ["Sm", 0.9773, 0.7018, 0.7013], ["O", 0.182, 0.3586, 0.6695], ["O", 0.8016, 0.5898, 0.8366], ["O", 0.841, 0.7644, 0.7949], ["O", 0.168, 0.8298, 0.9594], ["O", 0.3387, 0.6867, 0.9586], ["Hf", 0.0553, 0.4787, 0.8644], ["O", 0.1133, 0.6127, 0.7276], ["O", 0.0398, 0.0496, 0.9058], ["O", 0.4947, 0.5116, 0.6654], ["O", 0.0793, 0.1912, 0.8293], ["O", 0.0055, 0.9908, 0.9597], ["Hf", 0.613, 0.3665, 0.748], ["O", 0.1489, 0.8665, 0.7277], ["O", 0.1564, 0.9036, 0.7828], ["O", 0.8722, 0.1592, 0.9618], ["Hf", 0.7869, 0.3036, 0.6937], ["Sm", 0.3178, 0.0276, 0.6999], ["Hf", 0.6518, 0.6528, 0.6936], ["O", 0.3051, 0.089, 0.8981], ["Hf", 0.1584, 0.9809, 0.9325], ["O", 0.6438, 0.8148, 0.6699], ["Sm", 0.5093, 0.2827, 0.9253], ["Hf", 0.7777, 0.872, 0.8701], ["O", 0.2962, 0.3888, 0.7769], ["Hf", 0.396, 0.6039, 0.8704], ["Hf", 0.2212, 0.7829, 0.7575]]}, "definitions": "The barrier for holes is the channel's valence edge less the insulator's, and that for electrons is the insulator's conduction edge less the channel's. By our own rule, the glass's valence edge passes over one filled level for every 20 anions, which in oxides usually puts it 0.2 to 0.7 eV under the highest, and with nitrogen can put it further. Its conduction edge passes over up to as many empty levels that are spread over fewer than ten atoms.", "run_times": ["r²SCAN and HSE06 on the channel's crystal in our DFT code (4 atoms): 11 s on 16 vCPUs (Intel Xeon).", "melt, quench and vibrations of the glass with PET-MAD, 6 runs (97 atoms): 1,700 to 1,896 s each on 4 vCPUs (AMD EPYC).", "r²SCAN relaxation of the glass in our DFT code, 6 runs (97 atoms): 146 to 876 s each on 16 vCPUs (AMD EPYC, Intel Xeon).", "levels of the glass in our DFT code, once with HSE06 and twice with dielectric-dependent PBE0, 6 runs (97 atoms): 410 to 712 s each on 16 vCPUs (AMD EPYC, Intel Xeon).", "melt and quench of the insulator on the channel with PET-MAD, 10 runs (274 atoms): 777 to 2,277 s each on 16 vCPUs (AMD EPYC, Intel Xeon).", "r²SCAN relaxation of the stack in our DFT code, 10 runs (364 atoms): 471 to 850 s each on 16 vCPUs (AMD EPYC, Intel Xeon)."]}